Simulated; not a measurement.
{"formula": "Sn2Te5", "space_group": "C2/m", "property": "surface energy and band edges", "of": {"face": "(1 0 0)", "termination": "SnTe, with Te at 0.12 Å beneath it as cut"}, "method": {"name": "r²SCAN+rVV10 on a slab, with HSE06 for the band edges that are marked so", "program": "dft", "known_error": "In our tests on ten faces, ionisation energies were on average 0.4 eV off in HSE06 and 0.8 in r²SCAN, and up to 1.1 and 1.7 too low (MgO), and seven faces' affinities 0.3 and 0.4 eV off on average, and up to 0.9 and 1.2; the surface energy is untested."}, "notes": ["Layers, chains or molecules can stay where the learned potential left them, with forces under the limit, so the outer atoms' moves are unsure.", "The cut breaks only long contacts, 4.8 Sn–Te (3.40 Å) per nm², for the two new faces together.", "The slab is bare and stoichiometric. A learned potential (PET-OMat) chose its cut and starting positions, from which r²SCAN+rVV10 relaxed it, with its middle held. A reconstruction may have been missed.", "The values leave out spin–orbit coupling."], "caution": "The crystal's structure or ground state is in some doubt; see the notes after the results.", "values": {"surface_energy_J_per_m2": 0.2, "ionisation_energy_eV": 4.49, "electron_affinity_eV": 4.31, "ionisation_energy_hse06_eV": 4.53, "electron_affinity_hse06_eV": 4.15, "gap_at_face_eV": 0.17, "tensile_surface_stress_averaged_over_directions_N_per_m": -0.1, "outer_atoms_move_out_from_slab_middle_A": {"Te": -0.13, "Sn": 0.05}}, "structure": {"cell": {"a": 14.419, "b": 4.288, "c": 9.673, "beta": 124.97}, "sites": [["Sn", "4i", 0.3779, 0, 0.6386], ["Te", "2a", 0, 0, 0], ["Te", "4i", 0.1191, 0, 0.5709], ["Te", "4i", 0.3899, 0, 0.0872]], "relaxed_in": "r²SCAN+rVV10", "starting_structure": "a calculated one from the Alexandria database", "slab": {"atoms": 28, "thickness_A": 23.6, "surface_cell": {"a": 4.29, "b": 9.67, "gamma": 90.0}}}, "ground_state": {"method": "r²SCAN+rVV10", "program": "dft", "energy_above_hull_meV_per_atom": 74, "magnetic_order": "none"}, "notes_on_the_results": {"notes": ["The remaining notes are on the crystal's structure and ground state.", "In r²SCAN+rVV10, a gap as narrow as this crystal's is often half the real one, or less."]}, "run_times": {"this_property": ["The learned potential PET-OMat, first guess at the structure, which DFT may not use (7 atoms): 9 s on 4 vCPUs (AMD EPYC).", "The learned potential PET-OMat, screening and relaxations of candidate slabs, 3 runs (at most 128 atoms): from 21 s (1 face) to 2.2 min (14 faces) on 16 vCPUs, summing to 3.0 min.", "r²SCAN+rVV10 relaxation in a fixed cell (21 atoms, 18 k-points, cell with vacuum, 7 steps): 46 s on 16 vCPUs (Intel Xeon).", "r²SCAN+rVV10 single point, 3 runs: from 20 s (21 atoms, 21 k-points, cell with vacuum) to 38 s (7 atoms, 126 k-points) on 4 vCPUs, summing to 79 s.", "r²SCAN+rVV10 relaxation in a fixed cell (28 atoms, 18 k-points, cell with vacuum, 9 steps): 3.0 min on 4 vCPUs (Intel Xeon 6975P-C).", "r²SCAN+rVV10 relaxation in a fixed cell, 5 runs (cell with vacuum): from 12 s (14 atoms, 18 k-points, 5 steps) to 1.9 min (21 atoms, 45 k-points, 12 steps) on 16 vCPUs (Intel Xeon), summing to 4.3 min.", "r²SCAN+rVV10 single point, 2 runs (28 atoms, cell with vacuum): 98 s (21 k-points) and 1.8 min (16 k-points) on 4 vCPUs (Intel Xeon).", "r²SCAN+rVV10 single point, 7 runs: from 8 s (21 atoms, 8 k-points, cell with vacuum) to 70 s (21 atoms, 91 k-points, cell with vacuum) on 16 vCPUs, summing to 3.4 min.", "r²SCAN+rVV10 single point with band energies, 2 runs (cell with vacuum): 35 s (28 atoms, 21 k-points, bands at 21 k-points) and 97 s (42 atoms, 16 k-points, bands at 20 k-points) on 16 vCPUs.", "r²SCAN+rVV10 single point with band energies (7 atoms, 81 k-points, bands at 1 k-point): 5 s on 4 vCPUs (AMD EPYC 9R45).", "HSE06 single point with band energies, 2 runs (7 atoms, 81 k-points): 31 s (bands at 9 k-points) and 32 s (bands at 5 k-points) on 16 vCPUs (AMD EPYC).", "HSE06 single point, 3 runs (cell with vacuum): from 46 s (14 atoms, 15 k-points) to 76 s (28 atoms, 6 k-points) on 16 vCPUs, summing to 3.2 min.", "Together these used 5.3 vCPU-hours.", "These runs were for 3 cuts of its faces together."]}}